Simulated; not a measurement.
{"formula": "Ni4Pd", "space_group": "Immm", "property": "band gap", "method": {"name": "HSE06, without phonons or spin–orbit coupling", "program": "dft", "known_error": "In our tests HSE06 closed several narrow gaps, of up to 0.3 eV, and an optical one of 0.75 eV. A zero can also be false where the real crystal has a lower symmetry."}, "notes": ["The remaining notes are on the crystal's structure and ground state.", "r²SCAN can give a metal moments that are too large, or that the real one lacks, and can choose the wrong order."], "structure": {"cell": {"a": 2.568, "b": 3.489, "c": 12.851}, "sites": [["Ni", "4i", 0, 0, 0.2026], ["Ni", "4i", 0, 0, 0.3904], ["Pd", "2a", 0, 0, 0]], "relaxed_in": "r²SCAN", "starting_structure": "a calculated one from the Alexandria database"}, "values": {"band_gap_eV": 0.0}, "ground_state": {"method": "r²SCAN", "program": "dft", "energy_above_hull_meV_per_atom": 42, "band_gap_eV": 0.0, "magnetic_order": "ferromagnetic"}, "notes_on_the_results": {"notes": ["Neither spin has a gap at the Fermi level in HSE06.", "HSE06's result is from a start with a U on the d or f orbitals (but none in the result), which ends 45 meV per atom below the usual start, with no atom moved."]}, "run_times": {"this_property": ["HSE06 single point with band energies, 2 runs (5 atoms, 384 k-points, bands at 11 k-points, spin-polarised): 4.5 to 12 min each on 16 vCPUs (AMD EPYC).", "HSE06 single point (5 atoms, 384 k-points, spin-polarised): 8.3 min on 16 vCPUs (AMD EPYC).", "Together these used 6.7 vCPU-hours."]}}